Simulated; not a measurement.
{"formula": "Rb2TeSe2", "space_group": "Cmc2_1", "property": "spontaneous polarisation and its reversal", "method": {"name": "r²SCAN+rVV10, by the Berry phase along a path from a relaxed non-polar structure, at 0 K", "program": "The DFT code, with our own scripts for that structure, the path, the branch and the barrier", "known_error": "In our tests on 22 ferroelectric phases, the polarisation at 0 K was typically 28% from the one measured at finite temperature and usually too high, by half or more in all five with barriers under 5 meV per atom. At worst it was 6.6 times the measured one in SrBi₂Ta₂O₉ and 3.5 times in Sn₂P₂S₆, or 1.9 and 2.3 times other published values, which we took up only after seeing those misses. No measurement tests the barrier or the field."}, "notes": ["The polarisation is the change from the reference, a non-polar structure halfway to the reversed crystal, on the one branch that the Berry phase follows over 5 points of a path from there to the crystal, which are interpolated and not relaxed. It is the charge that this route carries, and one that moves other atoms, or turns whole molecules, can give another size or the opposite sign.", "The reference was relaxed with its symmetry held, and is given with its own axes, origin and order of sites.", "The reference is the top of the path. Another route could be easier.", "The ideal field comes from the path's steepest slope of the energy against the polarisation, with the whole crystal turning over at once. Real crystals switch at far lower fields, by moving the walls between domains, if they don't break down first.", "Of three far references that were found, DFT was given only the two that a learned potential, PET-OMat, chose after relaxing each itself. No value here is the potential's.", "References were sought only in the crystal's primitive cell. An antipolar order that needs a larger cell wasn't tried, and could lie far lower, even below the crystal.", "The values leave out spin–orbit coupling.", "The remaining notes are on the crystal's structure and ground state.", "Without spin–orbit coupling, a narrow gap in r²SCAN+rVV10 of a compound of Sb, Te, Hg or Tl can be too wide as well as too narrow."], "caution": "Some of these results are doubtful; see the notes after them.", "structure": {"cell": {"a": 7.917, "b": 10.927, "c": 7.972}, "sites": [["Rb", "4a", 0, 0.0767, 0], ["Rb", "4a", 0, 0.3996, 0.2], ["Te", "4a", 0, 0.279, 0.6419], ["Se", "8b", 0.2544, 0.1609, 0.3386]], "relaxed_in": "r²SCAN+rVV10", "starting_structure": "a calculated one from the Materials Cloud three-dimensional crystals database, as copied in the data set Massive Atomic Diversity"}, "values": {"spontaneous_polarisation_μC_per_cm2": 34.5, "switching_barrier_upper_bound_meV_per_atom": 33.7, "polar_well_depth_upper_bound_meV_per_atom": 33.7, "ideal_switching_field_upper_bound_MV_per_cm": 8.2, "its_components_along_the_axes_μC_per_cm2": {"c": 34.5}, "quanta_between_branches_μC_per_cm2": {"c": 37.0}, "shifts_along_the_polarisation_Å": {"Rb1": 0.06, "Rb2": 0.12, "Te": 0.42, "Se": 0.0}, "reference_band_gap_eV": 0.46, "reference_energy_above_the_crystal_meV_per_atom": 33.7, "reference_structure": {"space_group": "Cmce", "cell": {"a": 7.761, "b": 10.937, "c": 7.673}, "sites": [["Rb", "8f", 0, 0.167, 0.4034], ["Te", "4a", 0, 0, 0], ["Se", "8e", 0.25, 0.4193, 0.25]]}}, "ground_state": {"method": "r²SCAN+rVV10", "program": "dft", "energy_above_hull_meV_per_atom": 0, "magnetic_order": "none"}, "notes_on_the_results": {"notes": ["The shifts of the crystal's sites run from the reference to the crystal, and are measured from the mean of the Se atoms. The largest shift in any direction is 0.53 Å, of Te.", "The path has a gap at every point that was calculated.", "The search went on to far references, which take a large shear, or a shift of over 1.2 Å for some atom or 0.56 Å as a root mean square. Their paths' values are printed only for comparison, since a real crystal may well not switch by so long a route.", "A far one, in space group Cmcm, lies 164 meV per atom above the crystal. Its unrelaxed path's barrier is 164 meV per atom, and it carries 21.1 μC/cm².", "A far one, in space group Fmmm, lies 158 meV per atom above the crystal. It gives no polarisation, since it has no gap, or one under 0.15 eV, in r²SCAN+rVV10 (whose gaps are usually too narrow)."]}, "run_times": {"this_property": ["r²SCAN+rVV10 relaxation, 3 runs (10 atoms, 32 k-points): from 18 s (5 steps) to 44 s (11 steps) on 4 vCPUs (AMD EPYC), summing to 81 s.", "r²SCAN+rVV10 relaxation, 5 runs (10 atoms): from 9 s (48 k-points, 2 steps) to 17 s (288 k-points, 4 steps) on 16 vCPUs (AMD EPYC), summing to 61 s.", "r²SCAN+rVV10 single point (10 atoms, 128 k-points): 18 s on 4 vCPUs (AMD EPYC).", "r²SCAN+rVV10 single point with band energies, 2 runs (10 atoms, bands at 77 k-points): 9 s (72 k-points) and 11 s (60 k-points) on 16 vCPUs (AMD EPYC).", "r²SCAN+rVV10 single point with band energies, 3 runs (10 atoms): from 14 s (72 k-points, bands at 12 k-points) to 20 s (72 k-points, bands at 23 k-points) on 4 vCPUs (AMD EPYC), summing to 50 s.", "r²SCAN+rVV10 single point with Berry-phase polarisation, 6 runs (10 atoms, 180 k-points): 24 to 37 s each on 4 vCPUs (AMD EPYC), summing to 3.0 min.", "r²SCAN+rVV10 single point with Berry-phase polarisation, 8 runs (10 atoms, 180 k-points): 11 to 14 s each on 16 vCPUs (AMD EPYC), summing to 1.7 min.", "The learned potential PET-OMat, screening of polarisation-switching paths (10 atoms, 3 paths): 15 s on 4 vCPUs (AMD EPYC).", "Together these used 71 vCPU-minutes."]}}